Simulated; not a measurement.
{"formula": "K2UBr4Cl2", "space_group": "C2/m", "property": "effective masses", "method": {"name": "r²SCAN+U without spin–orbit coupling or phonons, as the bare bands' conductivity masses, averaged over each edge's carriers at 300 K", "program": "The DFT code and BoltzTraP2 26.3.1"}, "notes": ["A carrier's mass is the harmonic mean over directions.", "The distance to the next band is the least at one k-point, among the states within 0.1 eV of the edge.", "A density-of-states mass is that of one band with both spins which would hold as many carriers.", "The moments are held in their order, which a real crystal may have lost at 300 K. Another order, even of nearly the same energy, can halve or double a heavy mass.", "These masses can depend strongly on the U, and with the same U two codes differed by a quarter in one of our tests. Real carriers in such a crystal may hop as small polarons, which are left out.", "In reality an actinide's 5f bands are much changed by spin–orbit coupling and by correlation, which are left out, so the figures for any edge that is made of them are only a rough guide.", "Coordinates of k are in the reciprocal axes of the conventional cell.", "The remaining notes are on the crystal's structure and ground state.", "The ground state's moments on uranium are the spins alone, without the orbital moments that spin–orbit coupling brings. The real moments on uranium, and their order, may be quite different, or they may vanish.", "In our tests on UO₂, CeO₂ and CeF₃, the gap in r²SCAN+U was about 1 to 3 eV too narrow (against the measured gaps in Chen and Kaltsoyannis, J. Phys. Chem. C 126, 11426, 2022; Lukens et al., Chemical Science, 2023; and Itoh et al., Journal of Luminescence, 2009).", "With spin–orbit coupling a gap in r²SCAN+U is usually too narrow, so it needn't be nearer the real one than the gap without.", "r²SCAN+U can choose the wrong magnetic order, or give one to a crystal that really has none."], "caution": "Some of these results are doubtful; see the notes after them.", "values": {"electron_mass_mₑ": 13, "electron_masses_by_direction_mₑ": {"at 7° from [10−1]": 8.9, "along b": 14, "at 26° from [101]": 19}, "electron_density_of_states_mass_mₑ": 5.3, "effective_density_of_conduction_states_at_300_K_per_cm3": 3.1e+20, "conduction_bottom_at": "zone-boundary point k = (1, 0, −0.5)", "distance_to_the_next_conduction_band_of_its_spin_eV": 0.0, "distance_to_the_conduction_bottom_of_the_other_spin_eV": 0.96, "hole_mass_mₑ": 9.4, "hole_masses_by_direction_mₑ": {"along b": 5.8, "at 18° from c": 8.5, "at 18° from the normal to the bc plane": 34}, "hole_density_of_states_mass_mₑ": 5.7, "effective_density_of_valence_states_at_300_K_per_cm3": 3.4e+20, "valence_top_at": "zone-boundary point k = (0, 0, 0.5)", "distance_to_the_next_valence_band_of_its_spin_eV": 0.02, "distance_to_the_valence_top_of_the_other_spin_eV": 0.92}, "structure": {"cell": {"a": 12.861, "b": 7.704, "c": 7.764, "beta": 124.96}, "sites": [["K", "4i", 0.2395, 0, 0.7324], ["U", "2a", 0, 0, 0], ["Br", "8j", 0.0504, 0.2518, 0.2983], ["Cl", "4i", 0.2393, 0, 0.1397]], "relaxed_in": "r²SCAN+U (U = 1 eV on uranium)", "starting_structure": "a calculated one from the Alexandria database"}, "ground_state": {"method": "r²SCAN+U", "program": "dft", "energy_above_hull_meV_per_atom": 16, "magnetic_order": "ferromagnetic", "kind_of_order_is_decided_in_this_method": false}, "notes_on_the_results": {"notes": ["HSE06 puts the conduction bottom at zone-boundary point k = (1, 0, 0), so the electrons' masses may differ from these.", "HSE06 puts the valence top at zone-boundary point k = (1, 0, −0.5), so the holes' masses may differ from these.", "The gap of these bands, 1.77 eV, is well under HSE06's, 3.04, so their edges may be other states than the real ones, or have other shapes.", "The remaining notes are on the crystal's structure and ground state.", "The magnetic order is undecided, since the lowest states are too close to rank with confidence. The spins lie 7.5 Å or more apart and hardly couple, so they would be paramagnetic at all but the lowest temperatures.", "The gap depends on the order: in r²SCAN+U and on the same k-points, another state, with opposed spins and no net moment, has a gap that is 0.06 eV wider."], "on_the_method": {"known_error": "We have no test on magnets or on bands as narrow as its electrons' and holes', whose masses depend strongly on the functional and the U, and whose real carriers often hop as small polarons."}}, "run_times": {"this_property": ["r²SCAN+U single point with band energies, 5 runs (9 atoms, 128 k-points, spin-polarised): from 15 s (bands at 57 k-points) to 51 s (bands at 320 k-points) on 16 vCPUs, summing to 2.4 min.", "BoltzTraP2, band interpolation and Boltzmann transport (9 atoms, 5 bands, 276 irreducible k-points): 3 s on 4 vCPUs (Intel Xeon).", "Together these used 38 vCPU-minutes."]}}